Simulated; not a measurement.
{"formula": "Rb2Sr(SeO4)2", "space_group": "R-3m", "property": "Seebeck coefficient against doping and temperature", "of": {"carriers": "electrons"}, "method": {"name": "Boltzmann equation at a constant relaxation time, on r²SCAN's bands with spin–orbit coupling", "program": "The DFT code and BoltzTraP2 26.3.1", "known_error": "In our only tests with gaps over 1 eV in r²SCAN, on three oxides and TiCoSb, whose gaps reach 2.2 eV, it fell short of all 14 measured coefficients, typically by a third."}, "notes": ["BoltzTraP2 interpolated the bands from 68 k-points that symmetry leaves distinct, and misses further points near the edges by about 1 meV.", "Each mass is that of one parabolic band with as many electrons and the same conductivity or Seebeck coefficient.", "The values without an axis are for grains of all orientations side by side.", "While one sign of carrier conducts, the coefficient depends on how the relaxation time changes with energy, and not on its length. The second set of values has scattering in proportion to the density of states, which in doped crystals missed measurements by more, nearly always falling short, and sometimes had the wrong sign.", "The highest power factor is sought among the dopings of 10¹⁷ to 10²¹ per cm³ that give the coefficient the carriers' own sign, and leave the Fermi level within 0.5 eV of the gap.", "Doping only moves the Fermi level in the static crystal's bands, which is crude at 10²¹ per cm³. Phonon drag and polarons are left out, and whether the crystal can be so doped or so heated isn't calculated.", "The remaining notes are on the crystal's structure and ground state.", "The gap in r²SCAN is typically 20 to 30% too narrow, by our tests."], "caution": "Some of these results are doubtful; see the notes after them.", "structure": {"cell": {"a": 5.756, "c": 22.013}, "sites": [["Rb", "6c", 0, 0, 0.1985], ["Sr", "3a", 0, 0, 0], ["Se", "6c", 0, 0, 0.3974], ["O", "6c", 0, 0, 0.323], ["O", "18h", 0.1564, 0.8436, 0.5778]], "relaxed_in": "r²SCAN", "starting_structure": "a calculated one from the Materials Cloud three-dimensional crystals database, as copied in the data set Massive Atomic Diversity"}, "values": {"net_doping_per_cm3": [1e+18, 1e+19, 1e+20, 1e+21], "seebeck_coefficient_microvolt_per_K": {"300 K": [-410, -219, -72, null], "600 K": [-501, -305, -130, null], "900 K": [-555, -358, -174, null]}, "seebeck_coefficient_with_scattering_by_density_of_states_microvolt_per_K": {"300 K": [-359, -173, -44, null], "600 K": [-449, -255, -88, null], "900 K": [-500, -304, -123, null]}, "seebeck_coefficient_by_axis_microvolt_per_K": {"a": {"300 K": [-410, -219, -73, null], "600 K": [-502, -306, -132, null], "900 K": [-557, -360, -176, null]}, "c": {"300 K": [-409, -218, -71, null], "600 K": [-498, -302, -127, null], "900 K": [-550, -353, -166, null]}}, "conductivity_over_relaxation_time_1e18_per_ohm_m_s": {"300 K": [0.053, 0.52, 4.9, null], "600 K": [0.05, 0.5, 4.8, null], "900 K": [0.048, 0.47, 4.6, null]}, "conductivity_over_relaxation_time_by_axis_1e18_per_ohm_m_s": {"a": {"300 K": [0.056, 0.55, 5.2, null], "600 K": [0.053, 0.53, 5.1, null], "900 K": [0.051, 0.51, 4.9, null]}, "c": {"300 K": [0.047, 0.46, 4.3, null], "600 K": [0.044, 0.44, 4.1, null], "900 K": [0.041, 0.41, 3.8, null]}}, "fermi_level_above_the_conduction_band_bottom_eV": {"300 K": [-0.06, 0.01, 0.14, null], "600 K": [-0.17, -0.05, 0.12, null], "900 K": [-0.31, -0.12, 0.09, null]}, "conductivity_mass_in_electron_masses": {"300 K": [0.54, 0.54, 0.57, null], "600 K": [0.56, 0.56, 0.59, null], "900 K": [0.59, 0.59, 0.62, null]}, "seebeck_mass_in_electron_masses": {"300 K": [0.52, 0.52, 0.53, null], "600 K": [0.53, 0.53, 0.54, null], "900 K": [0.54, 0.54, 0.55, null]}, "highest_power_factor_over_relaxation_time_1e10_W_per_m_K2_s": {"300 K": 3.0, "600 K": 8.1, "900 K": 14}, "doping_at_that_power_factor_per_cm3": {"300 K": 3e+19, "600 K": 9e+19, "900 K": 2e+20}, "seebeck_coefficient_at_that_power_factor_microvolt_per_K": {"300 K": -130, "600 K": -135, "900 K": -142}, "gap_of_these_bands_eV": 4.79}, "ground_state": {"method": "r²SCAN", "program": "dft", "energy_above_hull_meV_per_atom": 0, "magnetic_order": "none"}, "notes_on_the_results": {"notes": ["The bands have a gap of 4.79 eV, against a gap of 4.79 eV without spin–orbit coupling.", "Within 0.3 eV of their bottom, the conduction bands have minima at Γ (one valley).", "A null Seebeck coefficient at one doping is where the Fermi level would lie over 0.5 eV beyond the gap, which wasn't calculated."]}, "run_times": {"this_property": ["r²SCAN+SOC single point with band energies, 3 runs (13 atoms, 49 k-points): from 8 s (bands at 28 k-points) to 15 s (bands at 44 k-points) on 16 vCPUs (AMD EPYC), summing to 32 s.", "BoltzTraP2, band interpolation and Boltzmann transport (13 atoms, 11 bands, 68 irreducible k-points): 4 s on 4 vCPUs (Intel Xeon).", "BoltzTraP2, band interpolation and search for valleys (13 atoms, 11 bands, 68 irreducible k-points): 2 s on 4 vCPUs (Intel Xeon).", "Together these used 8.9 vCPU-minutes."]}}